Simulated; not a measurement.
{"formula": "La2Pt3AlSn4", "space_group": "P-4m2", "property": "relaxed structure and formation energy", "method": {"name": "r²SCAN", "program": "our DFT code", "known_error": "On alloys and other crystals with few anions or none in our tests, it missed measured formation enthalpies by 0.05 eV per atom and volumes by 1.5% on average. Its competing phases and elements may have used any of our builds. Put on one zero, their energies agreed within 0.13 meV per atom in nine of ten, but about one magnetic run in fifty ended in another state."}, "notes": ["A learned potential took the relaxation's first steps, and DFT finished it. No distortion of lower symmetry was looked for, except any that an order of spins or orbitals brings, so the crystal may be unstable against one.", "The values with spin–orbit coupling rest on a further run, with no atom moved. All the others leave it out. In our tests on six compounds, our DFT code and VASP differed by 0.01 eV per atom on average in the coupling's effect on the formation energy.", "The hull is built from a list of measured and predicted phases of these elements, in the same method. Most of those were relaxed by a learned potential and then loosely by DFT, which in a few left the potential's cell as it was.", "In our tests the cohesive energies of 22 transition metals missed by 0.4 eV per atom on average, and a compound carries its elements' errors in proportion.", "The states at the Fermi level are averaged over about 0.1 eV.", "A label such as Pt1 counts that element's sites, in the structure's order.", "The formation energy is relative to double hcp La, fcc Pt, fcc Al and grey Sn.", "Our list of phases has no other structure of this formula, so none was compared.", "r²SCAN puts grey tin, the reference for Sn, about 0.1 eV per atom too far below white tin, the metal (against the real difference in Mehl et al., arXiv:2010.07168). So a metal's formation energy can be about 0.1 eV too high for each Sn atom, as our fit to measured intermetallics also finds, with a wide scatter. That changes its energy above the hull only where elemental Sn is a competing phase."], "structure": {"cell": {"a": 4.489, "c": 11.334}, "sites": [["La", "2g", 0, 0.5, 0.2499], ["Pt", "1a", 0, 0, 0], ["Pt", "2g", 0, 0.5, 0.631], ["Al", "1b", 0.5, 0.5, 0], ["Sn", "1c", 0.5, 0.5, 0.5], ["Sn", "1d", 0, 0, 0.5], ["Sn", "2g", 0, 0.5, 0.8619]], "relaxed_in": "r²SCAN", "before_relaxation": {"source": "a guess, made by putting other elements into a known structure and scaling its cell", "space_group": "P-4m2", "cell": {"a": 4.645, "c": 10.775}, "sites": [["La", "2g", 0, 0.5, 0.253], ["Pt", "1a", 0, 0, 0], ["Pt", "2g", 0, 0.5, 0.6181], ["Al", "1b", 0.5, 0.5, 0], ["Sn", "1c", 0.5, 0.5, 0.5], ["Sn", "1d", 0, 0, 0.5], ["Sn", "2g", 0, 0.5, 0.8623]]}}, "values": {"formation_energy_eV_per_atom": -0.887, "energy_above_hull_meV_per_atom": 103, "cohesive_energy_eV_per_atom": 5.04, "band_gap_eV": 0.0, "states_at_fermi_level_per_eV_per_atom": 0.35, "unenhanced_sommerfeld_coefficient_mJ_per_K2_per_mol_of_atoms": 0.83, "density_g_per_cm3": 9.92, "volume_Å3_per_atom": 22.84, "magnetic_order": "none", "formation_energy_with_spin_orbit_eV_per_atom": -0.87, "band_gap_with_spin_orbit_eV": 0.0, "states_at_fermi_level_with_spin_orbit_per_eV_per_atom": 0.35, "dimensions_of_bonding": 3, "is_polar": false, "nearest_neighbours_Å": {"Pt–Sn": 2.62, "Al–Sn": 2.74, "La–Sn": 3.42}, "neighbours": {"La": "8 Sn (4 at 3.42 and 4 at 3.62 Å), 6 Pt (4 at 3.45 and 2 at 3.61 Å) and 2 Al at 3.61 Å", "Pt1": "4 Sn at 2.74 Å, 4 Al at 3.17 Å and 4 La at 3.61 Å", "Pt2": "5 Sn (1 at 2.62 and 4 at 2.69 Å) and 4 La at 3.45 Å", "Al": "4 Sn at 2.74 Å, 4 Pt at 3.17 Å and 4 La at 3.61 Å", "Sn1 and Sn2": "4 Pt at 2.69 Å, 4 Sn at 3.17 Å and 4 La at 3.62 Å [distorted cuboctahedron]", "Sn3": "3 Pt (1 at 2.62 and 2 at 2.74 Å), 2 Al at 2.74 Å and 4 La at 3.42 Å"}, "lowest_mixture_of_other_formulas": [{"formula": "La3Pt4Sn6", "space_group": "P2_1/m", "share_of_atoms": 0.433, "formation_energy_eV_per_atom": -0.992, "structure_is_by_analogy": true}, {"formula": "LaPtSn2", "space_group": "Immm", "share_of_atoms": 0.4, "formation_energy_eV_per_atom": -0.95, "structure_is_from": "Alexandria"}, {"formula": "Pt2Al3", "space_group": "P-3m1", "share_of_atoms": 0.167, "formation_energy_eV_per_atom": -1.083, "structure_is_from": "the Materials Project"}], "energy_above_that_mixture_meV_per_atom": 103}, "notes_on_the_results": {"notes": ["No lower state came from starting with parallel or opposed spins."]}, "run_times": {"relaxation_and_ground_state": ["The learned potential PET-MAD, first guess at the structure, which DFT may not use (10 atoms): 20 s on 4 vCPUs (AMD EPYC).", "Our DFT code, r²SCAN single point, 9 runs: from 17 s (10 atoms, 128 k-points, light settings) to 55 s (10 atoms, 128 k-points, spin-polarised, light settings) on 4 vCPUs (Intel Xeon), summing to 5.7 min.", "Our DFT code, r²SCAN single point, 2 runs (20 atoms, 64 k-points, spin-polarised, light settings): 33 to 37 s each on 16 vCPUs (Intel Xeon).", "Our DFT code, r²SCAN relaxation (10 atoms, 196 k-points, 5 steps): 31 s on 16 vCPUs (Intel Xeon).", "Our DFT code, r²SCAN single point with band energies (10 atoms, 196 k-points, bands at 121 k-points): 38 s on 16 vCPUs (Intel Xeon).", "Our DFT code, r²SCAN single point with density of states (10 atoms, 147 k-points, 1,176-point k-mesh for the density of states): 23 s on 16 vCPUs (Intel Xeon).", "Our DFT code, r²SCAN+SOC single point with density of states (10 atoms, 147 k-points, 1,176-point k-mesh for the density of states): 72 s on 16 vCPUs (Intel Xeon).", "Together these used 87 vCPU-minutes."]}}